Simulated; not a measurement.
{"formula": "LaAg2Zn3", "space_group": "Cmcm", "property": "optical response and colour of a metal", "method": {"name": "r²SCAN", "program": "dft", "known_error": "In our tests on 21 metals, its reflectance near 633 nm missed the measured one by 4 percentage points in the median, but by 19 to 28 in copper, TiN and AuAl₂, and in an earlier test by 38 in VN."}, "notes": ["The spectrum is that of independent particles, without local fields or spin–orbit coupling. The free electrons' damping isn't calculated, but taken as 0.1 eV. The transitions between bands are smeared by 0.1 eV, and their lifetimes, which would smooth peaks and dips, are left out.", "A reflectance is a flat surface's at normal incidence, and the colour is that of its mirror reflection in daylight. They and ε are means over polarisations. The film is free-standing and has that mean ε, and the sunlight is AM1.5G. The sphere is far smaller than the wavelength, and a value for a range is a mean over photon energy.", "r²SCAN puts the filled d bands of Ag too high, so any transitions from them begin too low, in a true metal by some tenths of an eV. r²SCAN misplaces the f levels of La, so the transitions from or to them are unreliable.", "The lowest plasmon is taken as the first energy at which ε₁ rises through zero with an ε₂ under 2, or under 5 if that zero is sharp. The strongest peak of energy loss can lie far higher. Over 8 eV ε₁ often grazes zero, so the plasmon can be many eV wide, and another zero could have counted. Its energy hasn't been tested against measurement."], "structure": {"cell": {"a": 9.914, "b": 8.476, "c": 5.61}, "sites": [["La", "4c", 0, 0.178, 0.25], ["Ag", "8e", 0.2795, 0, 0], ["Zn", "4c", 0, 0.5602, 0.25], ["Zn", "8g", 0.1665, 0.7792, 0.25]], "relaxed_in": "r²SCAN", "starting_structure": "a calculated one from the Alexandria database"}, "values": {"unscreened_plasma_energy_of_free_electrons_eV": 4.13, "least_unscreened_plasma_energy_over_polarisations_eV": 3.99, "polarisation_of_plasmon_and_onset": "none, as they are those of the mean ε", "lowest_plasmon_eV": 10.38, "interband_onset_eV": null, "reflectance_percent": {"450 nm": 57, "550 nm": 66, "633 nm": 64, "650 nm": 63}, "permittivity_at_633_nm": {"ε1": -8.7, "ε2": 20}, "interband_ε2": {"0.5 eV": 91, "0.75 eV": 53, "1 eV": 36, "1.25 eV": 27, "1.5 eV": 23, "2 eV": 20, "3 eV": 8.1, "5 eV": 5.8}, "plasmonic_quality_−ε1/ε2_at_633_nm": 0.43, "colour_CIELAB": {"L*": 84, "a*": -3, "b*": 7, "C*": 8}, "sunlight_absorbed_by_an_opaque_piece_percent": 34, "daylight_through_a_10_nm_film_percent": 26, "width_of_hyperbolic_range_eV": 0.0, "absorption_of_a_small_sphere_in_water_um2_per_um3": {"400 to 700 nm": 22, "700 to 1350 nm": 4.9}, "mean_interband_ε2_from_800_to_2500_nm": 42}, "ground_state": {"method": "r²SCAN", "program": "dft", "energy_above_hull_meV_per_atom": 59, "magnetic_order": "none"}, "notes_on_the_results": {"notes": ["The free electrons' plasma energy is 4.13 eV (4.0 along a, 4.3 along b and 4.1 along c). With the transitions between bands, the lowest plasmon lies at 10.38 eV, where the mean ε₁ rises through zero and ε₂, with the free electrons' part, is 1.1.", "The mean ε₂ of the transitions between bands is already over 1 at 0.3 eV, the lowest energy that is looked at, so no onset is given. A clear window, in which it stays under 1 just above the plasmon, is looked for only where the plasmon lies under 5 eV.", "At 633 nm, depending on the polarisation, it reflects 66% along a, 63% along b and 62% along c, a contrast of 4 points.", "The absorption of a small sphere of it in water has no strong, clear peak between 0.5 and 5 eV, but rises to 88 μm² per μm³ by 5 eV. The sphere's plasmon needs ε₁ near −3.5 and a small ε₂.", "The remaining notes are on the crystal's structure and ground state.", "The crystal lies 59 meV per atom above another structure of this formula, one from OQMD in space group P6/mmm."]}, "run_times": {"this_property": ["r²SCAN single point with independent-particle optics (12 atoms, 250 k-points, 179 bands, k·p interpolation between the k-points): 5.6 min on 4 vCPUs (Intel Xeon)."]}}